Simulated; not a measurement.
{"formula": "ScB2", "space_group": "P6/mmm", "property": "relaxed structure and ground state", "method": {"name": "vdW-DF2", "program": "VASP 6.6.1", "in_general": "The crystal is relaxed with density functional theory in VASP, a plane-wave PAW code, using vdW-DF2, a nonlocal van der Waals functional, with spin. DFT starts from a learned potential's guess (PET-MAD or PET-OMat) where that lies near the starting structure, and from the starting structure too where the guess goes far. A few collinear magnetic orders are tried wherever a moment survives, and the relaxation keeps the starting symmetry unless such an order lowers it. All this is at 0 K, for perfectly ordered crystals, without zero-point energy, spin–orbit coupling or a Hubbard U. VASP gives the energies, forces and stresses, and our own optimiser moves the atoms and the cell, with the stress corrected for the finite cutoff."}, "values": {"volume_Å3_per_atom": 10.33, "density_g_per_cm3": 3.57, "formation_energy_eV_per_atom": -0.76, "band_gap_eV": 0.0, "magnetic_order": "none"}, "structure": {"cell": {"a": 3.158, "c": 3.587}, "sites": [["Sc", "1a", 0, 0, 0], ["B", "2d", "1/3", "2/3", 0.5]], "relaxed_in": "vdW-DF2", "starting_structure": "a measured one from the Crystallography Open Database", "before_relaxation": {"space_group": "P6/mmm", "cell": {"a": 3.15, "c": 3.52}, "sites": [["Sc", "1a", 0, 0, 0], ["B", "2d", "1/3", "2/3", 0.5]]}}, "measured": ["Measured at an unlisted temperature: a = 3.150 Å and c = 3.520 Å (Inorganic Materials (USSR) 3, 1304, 1967; COD 1510831). The relaxed volume is 2.4% larger."], "notes_on_the_results": {"notes": ["Relaxed ScB₂: space group P6/mmm, 3 atoms in the primitive cell, 10.33 Å³ per atom, 3.57 g/cm³", "Neighbours: Sc has 12 B at 2.56 Å and 8 Sc (6 at 3.16 and 2 at 3.59 Å). B has 3 B at 1.82 Å and 6 Sc at 2.56 Å.", "Formation energy: −0.760 eV per atom, from hcp Sc (space group P6_3/mmc) and α-rhombohedral B (space group R-3m).", "Magnetism: no moments. No lower state came from starting with parallel spins.", "Band gap (vdW-DF2): none, so it is a metal. The density of states at the Fermi level, averaged over about 0.1 eV, is 0.32 per eV per atom."]}, "run_times": {"this_calculation": ["VASP, vdW-DF2 single point, 3 runs (3 atoms, light settings): from 16 s (900 k-points) to 22 s (180 k-points, spin-polarised) on 16 vCPUs (AMD EPYC), summing to 59 s.", "The learned potential PET-OMat, finite-difference Hessian to precondition DFT's relaxation, 2 runs (3 atoms): 8 to 10 s each on 4 vCPUs (AMD EPYC).", "VASP, vdW-DF2 relaxation, 2 runs (3 atoms): 51 s (648 k-points, 4 steps) and 69 s (4,335 k-points, 3 steps) on 16 vCPUs.", "VASP, vdW-DF2 single point with band energies (3 atoms, 1,617 k-points, bands at 288 k-points): 28 s on 16 vCPUs (AMD EPYC).", "Together these used 56 vCPU-minutes."]}}